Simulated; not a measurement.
{"formula": "NaMnF4", "space_group": "P2_1/c", "property": "magnetic ordering temperature, exchange couplings and magnons", "method": {"name": "r²SCAN+U (U = 1.7 eV on Mn) fit to collinear orders' energies, with a classical Monte Carlo", "program": "The DFT code and UppASD 6.0.2", "known_error": "On oxides and fluorides with a U it was mostly too low, and came within a quarter of the measured ordering temperature for 7 of 9 in our first test but only 1 of 11 in a second, where it gave 0.1 to 2 times the measured one, and it was far too high for a ferromagnetic iodide."}, "notes": ["These values belong to the calculated collinear order, which may well not be the real one, and another order would have others.", "The couplings are from the energies of collinear orders, with the relaxed crystal held. 21 runs were made, in cells of up to 24 atoms. The k-meshes have 30 to 60 points.", "The Curie–Weiss temperature is much rougher than an ordering temperature, and can have the wrong sign where couplings compete.", "A coupling's neighbours are the number of such pairs that an atom of its first site has, on average.", "With the same couplings, quantum spins S would have mean-field and Curie–Weiss temperatures (S + 1)/S times as large as these classical ones.", "With a U the couplings and magnons may still be too strong. Classical spins order too low, which can hide that in the temperature.", "The remaining notes are on the crystal's structure and ground state.", "In our tests on five chlorides and bromides, the gap in r²SCAN with a U was up to 1.5 eV too narrow. We have tested no fluoride, whose gap may be several eV too narrow.", "r²SCAN+U can choose the wrong magnetic order, or give one to a crystal that really has none."], "caution": "Some of these results are doubtful; see the notes after them.", "values": {"curie_temperature_K": 21, "mean_field_temperature_K": 40, "curie_weiss_temperature_K": 40, "model_keeps_the_order": true, "magnon_bandwidth_meV": 10, "spin_wave_stiffness_meV_Å2": 6.6, "exchange_stiffness_pJ_per_m": 0.14, "mean_spins_with_what_they_induce_μB": {"Mn": 4.0}, "chief_couplings": [{"pair": "Mn–Mn", "distance_Å": 3.79, "neighbours": 4, "J_meV": 2.5}, {"pair": "Mn–Mn", "distance_Å": 4.9, "neighbours": 2, "J_meV": 0.11}, {"pair": "Mn–Mn", "distance_Å": 5.74, "neighbours": 2, "J_meV": 0.02}, {"pair": "Mn–Mn", "distance_Å": 5.79, "neighbours": 2, "J_meV": 0.13}, {"pair": "Mn–Mn", "distance_Å": 6.05, "neighbours": 4, "J_meV": 0.02}, {"pair": "Mn–Mn", "distance_Å": 7.58, "neighbours": 2, "J_meV": -0.17}]}, "measured": ["The measured magnetic order is antiferromagnetic, in a collinear pattern, down to 4 K, by neutron diffraction, on a powder (Molinier et al., Zeitschrift für Naturforschung B, 1991).", "The measured Néel temperature is 13 K, by neutron diffraction, on a powder (Molinier et al., Zeitschrift für Naturforschung B, 1991).", "A real order can be non-collinear, or repeat over a longer distance than any of the few arrangements that are calculated.", "Measured: Curie-Weiss temperature -19 K (powder, magnetic susceptibility)."], "structure": {"cell": {"a": 5.739, "b": 4.896, "c": 5.793, "beta": 108.79}, "sites": [["Na", "2a", 0, 0, 0], ["Mn", "2d", 0.5, 0, 0.5], ["F", "4e", 0.1943, 0.1551, 0.3854], ["F", "4e", 0.3762, 0.7331, 0.6629]], "relaxed_in": "r²SCAN+U (U = 1.7 eV on Mn)", "starting_structure": "a measured one from the Crystallography Open Database"}, "ground_state": {"method": "r²SCAN+U", "program": "dft", "energy_above_hull_meV_per_atom": 0, "magnetic_order": "ferromagnetic", "kind_of_order_is_decided_in_this_method": false}, "notes_on_the_results": {"notes": ["They are fitted to E = −Σ J e·e over pairs of unit vectors, so a positive J favours parallel spins. There are 8 couplings, out to 7.6 Å, which take in those of longer bonds. Of the couplings, 2 are too small to tell from none, and taken as none. The fit misses the energies by 0.02 meV per spin, where those energies span 10 meV per spin.", "All of one atom's couplings add up to: Mn +10.3 meV.", "In the model this order is stable against every small turn, so no spiral, canting or other order lies lower.", "In one direction its order has next to no stiffness, since its layers or chains are hardly coupled or since couplings cancel, and a lone layer or chain of such spins never quite orders. So the Monte Carlo's figure is only an estimate: the temperature at which the order spreads across the finite sample that was simulated, or across one of its layers. Whether and where the real crystal orders would depend on its anisotropy and on quantum fluctuations, which are left out.", "The magnons are from linear spin-wave theory without anisotropy. Their stiffness is the geometric mean of three principal values that run from 0.97 to 20 meV Å².", "The remaining notes are on the crystal's structure and ground state.", "The magnetic order is undecided, since the lowest states are too close to rank with confidence.", "The gap depends on the order: in r²SCAN+U and on the same k-points, another state, with opposed spins and no net moment, has a gap that is 0.06 eV wider."]}, "run_times": {"this_property": ["r²SCAN+U single point, 6 runs (24 atoms, spin-polarised): from 10 s to 16 s (both of those: 32 k-points) on 16 vCPUs (AMD EPYC), summing to 70 s.", "r²SCAN+U single point, 15 runs (spin-polarised): from 13 s (12 atoms, 60 k-points) to 32 s (24 atoms, 32 k-points) on 4 vCPUs (AMD EPYC), summing to 6.3 min.", "UppASD, classical Heisenberg Monte Carlo temperature scan with the model's ground state and spin waves (2 spins and 16 couplings per cell, supercells of some thousands of spins): 14 s on 16 vCPUs (Intel Xeon).", "Together these used 48 vCPU-minutes."]}}